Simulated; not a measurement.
{"formula": "LaAuAl3", "space_group": "I4mm", "property": "phonon-limited electrical resistivity", "method": {"name": "Harmonic phonons and their coupling to the electrons by linear response in PBEsol, with spin–orbit coupling, and then the Boltzmann equation, whose result our own script scales to the converged plasma energy", "program": "dft", "known_error": "In our tests on 16 heavy metals it gave 0.6 to 1.3 times the measured resistivities, and typically 0.85 times."}, "notes": ["The mesh of phonons stands for a supercell 12 Å wide. The electrons' smearing of 0.4 eV, with which the phonons were calculated, can hide a weak charge-density wave. For the sums over the Fermi surface, the phonons and their coupling were interpolated onto a much denser mesh.", "The resistivity that is given without an axis is the inverse of the conductivity's mean over directions, the mean free path is a mean too, and the plasma energy a root mean square.", "In our tests on 19 superconductors, which were without spin–orbit coupling, λ in PBEsol missed the value inferred from experiment by a factor of 1.4 on average.", "It's in PBEsol since we don't run r²SCAN's linear response with spin–orbit coupling."], "caution": "Some of these results are doubtful; see the notes after them.", "values": {"resistivity_300K_microohm_cm": 15, "resistivity_by_axis_300K_microohm_cm": {"a": 14, "c": 17}, "resistivity_rise_300K_percent_per_K": 0.37, "resistivity_77K_microohm_cm": 2.4, "resistivity_of_8nm_wire_along_best_of_three_axes_300K_microohm_cm": 39, "current_weighted_mean_free_path_300K_nm": 16, "drude_lifetime_300K_fs": 21, "electronic_thermal_conductivity_by_wiedemann_franz_300K_W_per_m_K": 49, "plasma_energy_eV": 4.0, "plasma_energy_by_axis_eV": {"a": 4.0, "c": 3.8}, "root_mean_square_fermi_speed_1e6_m_per_s": 0.71, "states_of_both_spins_at_fermi_level_per_eV_per_atom": 0.24, "electron_phonon_coupling_lambda": 0.2, "transport_electron_phonon_coupling": 0.2, "phonon_energy_below_which_half_of_the_transport_coupling_lies_meV": 13, "phonon_energy_below_which_half_of_the_resistivity_at_77K_lies_meV": 11}, "structure": {"cell": {"a": 4.367, "c": 10.931}, "sites": [["La", "2a", 0, 0, 0], ["Au", "2a", 0, 0, 0.3607], ["Al", "2a", 0, 0, 0.5903], ["Al", "4b", 0, 0.5, 0.2386]], "relaxed_in": "r²SCAN", "starting_structure": "a calculated one from the Materials Project"}, "ground_state": {"method": "r²SCAN", "program": "dft", "energy_above_hull_meV_per_atom": 0, "magnetic_order": "none"}, "notes_on_the_results": {"notes": ["The values aren't for the structure given, but for the one to which it relaxes again in PBEsol without spin–orbit coupling, where its volume is 1.9% smaller.", "In μΩ cm, the resistivity is 1207 times the transport coupling, λ_tr, over the square of the plasma energy in eV, times 0.95 for how fully 300 K excites the phonons, and times 0.99 for the rest: the current favours the states that scatter least, and the bands change within kT of the Fermi level. The rise with temperature and the value at 77 K are by Ziman's formula, which at 77 K lay 10 to 80% above the full Boltzmann equation in our tests.", "The wire is a square one along c, the best of three directions at right angles, whose walls scatter every electron diffusely. Wires in other directions may differ: in our two tests on cubic metals, they gave up to 7% more in NiAl, and about twice as much in ReO₃.", "The mean free path isn't scaled to the converged plasma energy, and its convergence with the mesh for the Fermi surface wasn't checked. With an eighth of the points on the mesh for the Fermi surface, the resistivity comes out 2% higher, and changes by up to 2% along single directions, and the wire's differs by 12%. The full mesh's density of states is within 3% of the converged one. The phonons' own mesh wasn't refined. At q = (0.5, 0, 0.5) in the reciprocal axes of the cell that is given, where a distortion would double the primitive cell, the phonons are merely interpolated, so an instability there could be missed."]}, "run_times": {"this_property": ["PBEsol single point, 2 runs (5 atoms): 10 s (128 k-points) and 18 s (864 k-points) on 4 vCPUs (Intel Xeon).", "PBEsol relaxation (5 atoms, 400 k-points, 5 steps): 18 s on 4 vCPUs (Intel Xeon).", "PBEsol+SOC DFPT electron–phonon coupling with its ground state, Boltzmann resistivity and Eliashberg equations (5 atoms, 432 k-points, 16-point q-mesh, 8,192-point fine k- and q-mesh): 1.9 h on 60 vCPUs (Intel Xeon).", "Together these used 113 vCPU-hours."]}}